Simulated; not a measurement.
{"formula": "Cs3AsCl6", "space_group": "P2_1/c", "property": "relaxed structure and formation energy", "method": {"name": "r²SCAN+rVV10", "program": "dft"}, "notes": ["A learned potential took the relaxation's first steps, and DFT finished it. No distortion of lower symmetry was looked for, except any that an order of spins or orbitals brings, so the crystal may be unstable against one.", "The hull is built from a list of measured and predicted phases of these elements, in the same method. Most of those were relaxed by a learned potential and then loosely by DFT, which in a few left the potential's cell as it was.", "A label such as Cs1 counts that element's sites, in the structure's order.", "The formation energy is relative to bcc Cs, grey As and Cl₂ molecules.", "The gap of a halide in r²SCAN+rVV10 is typically 25 to 35% too narrow, by our tests."], "caution": "Some of these results are doubtful; see the notes after them.", "values": {"formation_energy_eV_per_atom": -1.764, "energy_above_hull_meV_per_atom": 64, "cohesive_energy_eV_per_atom": 3.09, "band_gap_eV": 3.77, "gap_is_direct": false, "least_direct_gap_eV": 3.79, "density_g_per_cm3": 3.25, "volume_Å3_per_atom": 35.11, "magnetic_order": "none", "dimensions_of_bonding": 3, "is_polar": false, "nearest_neighbours_Å": {"As–Cl": 2.5, "Cs–Cl": 3.28}, "neighbours": {"Cs1": "6 Cl (2 at 3.28, 2 at 3.32 and 2 at 3.33 Å) [CsCl₆ octahedron, angles 84 to 96°]", "Cs2": "9 Cl at 3.41 to 4.26 Å [1 more Cl at 5.05 Å]", "As": "6 Cl (2 at 2.50 and 4 at 2.51 Å) [AsCl₆ octahedron]", "Cl1": "1 As at 2.50 Å and 4 Cs (3 at 3.28 to 3.49 and 1 at 4.26 Å)", "Cl2": "1 As at 2.51 Å and 4 Cs at 3.33 to 3.80 Å", "Cl3": "1 As at 2.51 Å and 4 Cs at 3.32 to 3.82 Å"}, "shortest_distances_of_other_pairs_Å": {"Cs–As": 4.5}, "lowest_mixture_of_other_formulas": [{"formula": "Cs3As2Cl9", "space_group": "P-3m1", "share_of_atoms": 0.7, "formation_energy_eV_per_atom": -1.607, "structure_is_from": "the Materials Project"}, {"formula": "CsCl", "space_group": "Pm-3m", "share_of_atoms": 0.3, "formation_energy_eV_per_atom": -2.341, "structure_is_from": "the Materials Project"}], "energy_above_that_mixture_meV_per_atom": 64}, "structure": {"cell": {"a": 7.522, "b": 8.292, "c": 13.58, "beta": 123.99}, "sites": [["Cs", "2a", 0, 0, 0], ["Cs", "4e", 0.2823, 0.0742, 0.7532], ["As", "2d", 0.5, 0, 0.5], ["Cl", "4e", 0.2035, 0.0251, 0.2855], ["Cl", "4e", 0.2546, 0.6541, 0.0358], ["Cl", "4e", 0.3947, 0.2371, 0.0459]], "relaxed_in": "r²SCAN+rVV10", "before_relaxation": {"source": "a calculated one from the Alexandria database", "space_group": "P2_1/c", "cell": {"a": 7.989, "b": 8.301, "c": 13.863, "beta": 124.49}, "sites": [["Cs", "2a", 0, 0, 0], ["Cs", "4e", 0.27, 0.0601, 0.7516], ["As", "2d", 0.5, 0, 0.5], ["Cl", "4e", 0.1991, 0.03, 0.2898], ["Cl", "4e", 0.2876, 0.6704, 0.0437], ["Cl", "4e", 0.3911, 0.2463, 0.0535]]}}, "notes_on_the_results": {"notes": ["Learned potentials relaxed some other structures of this formula and put them higher, and DFT didn't calculate them, so one may still be lower.", "No moments survive from a start with parallel spins.", "The band gap is indirect, from the zone-boundary point k = (0, 0.5, 0.5) to the zone-boundary point k = (0.5, 0, −1). The least direct gap lies at the zone-boundary point k = (0, 0.5, 0.5). Here k is in the reciprocal axes of the conventional cell."], "on_the_method": {"known_error": "On compounds with a large volume per atom in our tests, it missed measured formation enthalpies by 0.06 eV per atom and volumes by 1.7% on average. Its competing phases and elements may have used any of our builds. Put on one zero, their energies agreed within 0.13 meV per atom in nine of ten, but about one magnetic run in fifty ended in another state."}}, "run_times": {"relaxation_and_ground_state": ["The learned potential PET-MAD, first guess at the structure, which DFT may not use (20 atoms): 11 s on 4 vCPUs (AMD EPYC).", "r²SCAN+rVV10 single point (20 atoms, 18 k-points, spin-polarised): 10 s on 16 vCPUs (Intel Xeon).", "r²SCAN+rVV10 relaxation, 2 runs (20 atoms): 13 s (60 k-points, 2 steps) and 15 s (18 k-points, 7 steps) on 16 vCPUs (Intel Xeon).", "r²SCAN+rVV10 single point with band energies, 2 runs (20 atoms, 18 k-points): 17 s (bands at 34 k-points) and 20 s (bands at 57 k-points) on 16 vCPUs (Intel Xeon).", "Together these used 21 vCPU-minutes."]}}